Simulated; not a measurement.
{"formula": "LuPt3", "space_group": "Pm-3m", "property": "relaxed structure and ground state", "method": {"name": "vdW-DF2", "program": "VASP 6.6.1", "in_general": "The crystal is relaxed with density functional theory in VASP, a plane-wave PAW code, using vdW-DF2, a nonlocal van der Waals functional, with spin. DFT starts from a learned potential's guess (PET-MAD or PET-OMat) where that lies near the starting structure, and from the starting structure too where the guess goes far. A few collinear magnetic orders are tried wherever a moment survives, and the relaxation keeps the starting symmetry unless such an order lowers it. All this is at 0 K, for perfectly ordered crystals, without zero-point energy, spin–orbit coupling or a Hubbard U. VASP gives the energies, forces and stresses, and our own optimiser moves the atoms and the cell, with the stress corrected for the finite cutoff."}, "values": {"volume_Å3_per_atom": 18.79, "density_g_per_cm3": 16.8, "formation_energy_eV_per_atom": -1.071, "band_gap_eV": 0.0, "magnetic_order": "none"}, "structure": {"cell": {"a": 4.22}, "sites": [["Lu", "1a", 0, 0, 0], ["Pt", "3c", 0, 0.5, 0.5]], "relaxed_in": "vdW-DF2", "starting_structure": "a measured one from the Crystallography Open Database", "before_relaxation": {"space_group": "Pm-3m", "cell": {"a": 4.027}, "sites": [["Lu", "1a", 0, 0, 0], ["Pt", "3c", 0, 0.5, 0.5]]}}, "measured": ["Measured at an unlisted temperature: a = 4.027 Å (Erdmann and Keller, Journal of Solid State Chemistry 7, 40, 1973; COD 1523563). The relaxed volume is 15.1% larger."], "notes_on_the_results": {"notes": ["Relaxed LuPt₃: space group Pm-3m, 4 atoms in the primitive cell, 18.79 Å³ per atom, 16.80 g/cm³", "Neighbours: Lu has 12 Pt at 2.98 Å [cuboctahedron]. Pt has 4 Lu at 2.98 Å and 8 Pt at 2.98 Å [cuboctahedron].", "Formation energy: −1.071 eV per atom, from hcp Lu (space group P6_3/mmc) and fcc Pt (space group Fm-3m).", "Magnetism: no moments. No lower state came from starting with parallel or opposed spins.", "Band gap (vdW-DF2): none, so it is a metal. The density of states at the Fermi level, averaged over about 0.1 eV, is 0.87 per eV per atom."]}, "run_times": {"this_calculation": ["VASP, vdW-DF2 single point, 10 runs (light settings): from 16 s (4 atoms, 432 k-points) to 85 s (8 atoms, 216 k-points, spin-polarised) on 16 vCPUs, summing to 7.8 min.", "The learned potential PET-OMat, finite-difference Hessian to precondition DFT's relaxation, 2 runs (4 atoms): 12 to 13 s each on 4 vCPUs (AMD EPYC).", "VASP, vdW-DF2 relaxation, 2 runs (4 atoms, 3 steps): 53 s (256 k-points) and 2.2 min (1,458 k-points) on 16 vCPUs.", "VASP, vdW-DF2 single point with band energies (4 atoms, 686 k-points, bands at 78 k-points): 34 s on 16 vCPUs (AMD EPYC).", "Together these used 3.1 vCPU-hours."]}}